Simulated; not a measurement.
{"material": "amorphous Ca₀.₉Pr₀.₁O₁.₀₅ on GaN", "family": "amorphous insulators on GaN and silicon carbide", "design": {"channel": "GaN", "host": "Ca", "guest": "Pr", "share": 0.1, "nitrogen": 0}, "what": "one cell of amorphous Ca₀.₉Pr₀.₁O₁.₀₅", "formula": "Ca50Pr6O59", "method": "Quenched from the melt with the learned potential PET-MAD, which also gave the vibrations, and relaxed with its cell in r²SCAN (our DFT code). The gap with vibrations is from one snapshot, so its difference from the gap at rest is noisy. A gap is at Γ. It passes over one filled level for every 20 anions, and up to as many empty ones that are spread over fewer than ten atoms. Our DFT code is version 0.2.0, and VASP is version 6.6.1, in our patched build r10. PET-MAD gives forces in two ways, as the gradient of its energy and by a quicker direct prediction, which needn't agree with it. This cell was quenched with the gradient, and the glasses in the method's own check against measurements with the direct forces. The optical permittivity is from r²SCAN in VASP.", "check_against_measurements": {"summary": "Barriers for holes were compared with 18 photoemission values from three groups, mostly of simple oxides on GaN. A change of insulator within one group's values was 0.63 eV off, against 1.03 eV for predicting no change, but among the metal oxides alone it was hardly better than predicting no change. Barriers for electrons failed the same check (1.6 eV off, no better than no change), and oxynitrides, the interface's own dipole and the other properties are unchecked.", "properties": {"barrier for holes": {"bar": "missed, with an error in a change of 0.63 eV, where 0.5 was allowed and predicting no change gives 1.03", "least_change_taken_as_resolved": "0.65 eV"}}, "failed": {"barrier for electrons": "an error in a change of 1.63 eV, against a bar of 0.50 and 1.60 for predicting no change"}}, "known_limit": "Against 12 measured cases on GaN and SiC, ten of this method's conduction edges were within about 0.8 eV, as often high as low. MgO's was about 3 eV too low, and that of an oxide of Al and Ti 1.5 eV too high. So a change in the barrier for electrons between insulators was no better than predicting none. Where our DFT code holds a lanthanide's 4f shell in the core, it uses pslibrary's PAW files with an added f projector. That projector was set by agreement with VASP, so a repeat in VASP isn't wholly independent.", "caveats": ["The learned potential treated Pr as La. DFT has Pr with its 4f shell in the core, so the edges leave out any 4f levels.", "By our own rule, a cell is partly crystallised if its cations' strongest Bragg peak is over half a perfect crystal's. Glassy ones have 0.15 to 0.4 of it, and some lie between.", "The hybrid's gaps of these glasses can miss those of real films by about 2 eV either way. Silica's is 9.9 eV against a measured 8.9 (Afanas'ev and Stesmans, 2000), and MgO's barriers on GaN are 2.3 eV for holes and 0.1 for electrons, against a measured 1.2 and 2.8 (Supardan and colleagues, 2019)."], "quench_ps": 13.8, "partly_crystallised": false, "density_g_cm3": 3.334, "optical_permittivity_zz": 3.432, "gap_ev": {"r2scan": 2.713, "hse06": 3.647, "dielectric_dependent_pbe0": 4.71, "dielectric_dependent_pbe0_with_vibrations": 4.51}, "cations": {"Ca": {"anions_around": 5.08, "median_bond_angstrom": 2.345}, "Pr": {"anions_around": 5.833, "median_bond_angstrom": 2.404}}, "largest_force_left_ev_angstrom": 0.028, "structure_from_learned_potential": {"lattice_angstrom": [[12.38, 0.0, 0.0], [0.0, 12.38, 0.0], [0.0, 0.0, 12.38]], "sites_fractional": [["O", 0.8416, 0.871, 0.9389], ["Ca", 0.2404, 0.4472, 0.9348], ["O", 0.5918, 0.959, 0.9682], ["O", 0.5502, 0.4258, 0.6116], ["Ca", 0.8765, 0.0502, 0.8749], ["O", 0.8287, 0.5434, 0.1116], ["Ca", 0.1366, 0.9941, 0.7159], ["Ca", 0.6807, 0.482, 0.0162], ["Ca", 0.0446, 0.2523, 0.3603], ["Ca", 0.1501, 0.5105, 0.4252], ["O", 0.3415, 0.4768, 0.0955], ["Ca", 0.9483, 0.9508, 0.5443], ["O", 0.4105, 0.1593, 0.1898], ["Ca", 0.9743, 0.4643, 0.9013], ["O", 0.8566, 0.0063, 0.2311], ["Ca", 0.0395, 0.8879, 0.9893], ["Ca", 0.7232, 0.6169, 0.2413], ["Ca", 0.0393, 0.7059, 0.7735], ["O", 0.576, 0.5413, 0.1644], ["Ca", 0.585, 0.1232, 0.074], ["O", 0.6249, 0.1733, 0.3359], ["O", 0.232, 0.6874, 0.3834], ["Ca", 0.362, 0.7501, 0.5049], ["Pr", 0.21, 0.1242, 0.1658], ["O", 0.2825, 0.4323, 0.3353], ["Ca", 0.5048, 0.6463, 0.7728], ["Pr", 0.667, 0.83, 0.8541], ["O", 0.0714, 0.7999, 0.1478], ["Ca", 0.7392, 0.2613, 0.9319], ["O", 0.8198, 0.4888, 0.6138], ["Pr", 0.6594, 0.3563, 0.2643], ["Ca", 0.3719, 0.1401, 0.6397], ["O", 0.4803, 0.88, 0.4447], ["O", 0.0401, 0.5032, 0.2798], ["O", 0.2408, 0.473, 0.5789], ["O", 0.6601, 0.6476, 0.9263], ["O", 0.9488, 0.7863, 0.385], ["Ca", 0.062, 0.2567, 0.9706], ["Ca", 0.787, 0.857, 0.333], ["O", 0.4701, 0.6229, 0.4332], ["Ca", 0.0994, 0.7548, 0.4822], ["Ca", 0.4032, 0.4625, 0.5077], ["Ca", 0.9527, 0.2104, 0.666], ["O", 0.208, 0.1908, 0.3324], ["Ca", 0.4774, 0.8657, 0.0663], ["Ca", 0.4284, 0.3092, 0.068], ["Ca", 0.7158, 0.3378, 0.6839], ["O", 0.954, 0.0312, 0.7032], ["O", 0.7708, 0.2367, 0.5347], ["Pr", 0.4897, 0.0408, 0.3363], ["O", 0.0074, 0.6523, 0.5934], ["Ca", 0.4927, 0.3541, 0.7836], ["O", 0.458, 0.7678, 0.9113], ["O", 0.8911, 0.313, 0.0062], ["Ca", 0.1801, 0.3132, 0.6516], ["Ca", 0.6309, 0.8448, 0.5598], ["O", 0.203, 0.9623, 0.2747], ["O", 0.4226, 0.1581, 0.4676], ["O", 0.1248, 0.5482, 0.8052], ["O", 0.8049, 0.766, 0.1762], ["Ca", 0.3136, 0.1694, 0.8805], ["Ca", 0.9373, 0.4062, 0.1578], ["O", 0.189, 0.138, 0.6151], ["Ca", 0.2368, 0.7883, 0.2311], ["Ca", 0.2774, 0.5637, 0.7235], ["O", 0.3628, 0.716, 0.6806], ["O", 0.4052, 0.5163, 0.8565], ["O", 0.6363, 0.9441, 0.7176], ["Pr", 0.4089, 0.5485, 0.2641], ["Ca", 0.9013, 0.1575, 0.1228], ["O", 0.5645, 0.1896, 0.6787], ["Ca", 0.1826, 0.0523, 0.453], ["O", 0.7601, 0.1039, 0.0231], ["Ca", 0.3641, 0.2709, 0.3398], ["Ca", 0.0085, 0.4823, 0.6587], ["O", 0.6196, 0.3128, 0.0899], ["Ca", 0.456, 0.6111, 0.0156], ["Ca", 0.8518, 0.6486, 0.4992], ["O", 0.4079, 0.733, 0.1751], ["O", 0.1288, 0.9074, 0.5581], ["Ca", 0.6286, 0.5662, 0.511], ["O", 0.748, 0.5029, 0.3791], ["Ca", 0.7225, 0.0859, 0.6466], ["Ca", 0.8299, 0.6915, 0.0042], ["O", 0.026, 0.3546, 0.5222], ["Ca", 0.3224, 0.8399, 0.8093], ["O", 0.0634, 0.2461, 0.1735], ["Ca", 0.1781, 0.4102, 0.1776], ["O", 0.584, 0.9251, 0.2122], ["O", 0.3513, 0.0185, 0.7823], ["O", 0.2495, 0.262, 0.0197], ["O", 0.6773, 0.4147, 0.843], ["Ca", 0.8562, 0.3856, 0.4598], ["O", 0.8004, 0.1918, 0.7737], ["O", 0.7649, 0.9661, 0.4952], ["Ca", 0.7499, 0.5722, 0.7683], ["O", 0.0269, 0.0704, 0.9995], ["O", 0.4857, 0.1991, 0.9316], ["O", 0.0873, 0.4406, 0.0303], ["O", 0.5072, 0.3859, 0.3681], ["Ca", 0.7511, 0.9336, 0.0969], ["O", 0.6522, 0.6932, 0.6685], ["O", 0.8534, 0.2839, 0.292], ["Ca", 0.5325, 0.0623, 0.8177], ["O", 0.3277, 0.2893, 0.752], ["O", 0.1383, 0.8472, 0.8413], ["Ca", 0.9735, 0.67, 0.2237], ["O", 0.6929, 0.7277, 0.4132], ["Pr", 0.8028, 0.1194, 0.3781], ["O", 0.0384, 0.325, 0.7798], ["Ca", 0.5372, 0.7708, 0.317], ["O", 0.9959, 0.0758, 0.4164], ["Ca", 0.019, 0.933, 0.2732], ["Ca", 0.5717, 0.2598, 0.5059], ["O", 0.8997, 0.6218, 0.8508]]}, "structure_after_r2scan": {"lattice_angstrom": [[12.458, 0.018, 0.033], [0.018, 12.35, 0.183], [0.033, 0.183, 12.283]], "sites_fractional": [["O", 0.84, 0.8706, 0.9389], ["Ca", 0.2403, 0.4504, 0.9406], ["O", 0.5955, 0.9593, 0.9694], ["O", 0.5482, 0.4254, 0.6079], ["Ca", 0.8782, 0.0519, 0.8758], ["O", 0.8172, 0.5363, 0.114], ["Ca", 0.1338, 0.9931, 0.7169], ["Ca", 0.6753, 0.4821, 0.013], ["Ca", 0.0441, 0.2527, 0.3599], ["Ca", 0.1487, 0.5099, 0.4235], ["O", 0.3384, 0.4761, 0.0981], ["Ca", 0.9475, 0.9496, 0.545], ["O", 0.4078, 0.1563, 0.1898], ["Ca", 0.9791, 0.4612, 0.8995], ["O", 0.8532, 0.0069, 0.2335], ["Ca", 0.041, 0.8874, 0.9916], ["Ca", 0.7179, 0.6156, 0.2416], ["Ca", 0.0438, 0.7059, 0.7824], ["O", 0.573, 0.5398, 0.1603], ["Ca", 0.5878, 0.1225, 0.0717], ["O", 0.6275, 0.1728, 0.3354], ["O", 0.2218, 0.6879, 0.3849], ["Ca", 0.3561, 0.7502, 0.5027], ["Pr", 0.2109, 0.126, 0.167], ["O", 0.2808, 0.4324, 0.3399], ["Ca", 0.5142, 0.6436, 0.7717], ["Pr", 0.6688, 0.8318, 0.8579], ["O", 0.0681, 0.7978, 0.1519], ["Ca", 0.7438, 0.2648, 0.93], ["O", 0.8251, 0.4902, 0.6126], ["Pr", 0.6592, 0.3541, 0.2604], ["Ca", 0.3739, 0.136, 0.6369], ["O", 0.4751, 0.882, 0.4439], ["O", 0.0333, 0.4971, 0.2839], ["O", 0.2333, 0.4788, 0.5817], ["O", 0.6638, 0.6473, 0.9204], ["O", 0.9463, 0.7931, 0.3922], ["Ca", 0.0654, 0.2553, 0.9713], ["Ca", 0.7843, 0.8563, 0.3348], ["O", 0.4629, 0.6228, 0.432], ["Ca", 0.0936, 0.7538, 0.489], ["Ca", 0.397, 0.4589, 0.5079], ["Ca", 0.951, 0.2152, 0.6632], ["O", 0.2077, 0.1936, 0.3332], ["Ca", 0.4766, 0.8671, 0.0654], ["Ca", 0.4292, 0.3085, 0.0638], ["Ca", 0.7172, 0.3404, 0.6779], ["O", 0.9534, 0.0329, 0.7024], ["O", 0.7778, 0.2388, 0.5323], ["Pr", 0.4922, 0.0438, 0.3337], ["O", 0.9984, 0.6622, 0.6084], ["Ca", 0.4963, 0.3505, 0.7805], ["O", 0.4637, 0.769, 0.9104], ["O", 0.8952, 0.314, 0.0021], ["Ca", 0.1811, 0.3095, 0.6472], ["Ca", 0.6256, 0.8482, 0.5599], ["O", 0.2011, 0.9618, 0.2708], ["O", 0.4249, 0.1591, 0.4662], ["O", 0.1305, 0.5494, 0.8082], ["O", 0.8079, 0.7634, 0.1789], ["Ca", 0.3145, 0.1711, 0.8761], ["Ca", 0.9362, 0.4066, 0.1549], ["O", 0.1934, 0.1343, 0.6134], ["Ca", 0.2331, 0.787, 0.23], ["Ca", 0.2834, 0.5613, 0.7249], ["O", 0.3703, 0.7146, 0.6803], ["O", 0.411, 0.5138, 0.8586], ["O", 0.6338, 0.9439, 0.7152], ["Pr", 0.4115, 0.5445, 0.2632], ["Ca", 0.901, 0.1582, 0.1228], ["O", 0.5692, 0.1888, 0.6768], ["Ca", 0.1824, 0.0503, 0.452], ["O", 0.7629, 0.1046, 0.0211], ["Ca", 0.3635, 0.2706, 0.3377], ["Ca", 0.0171, 0.4847, 0.6564], ["O", 0.6186, 0.3111, 0.0836], ["Ca", 0.4534, 0.6117, 0.0159], ["Ca", 0.8366, 0.6657, 0.5339], ["O", 0.406, 0.7314, 0.1756], ["O", 0.1281, 0.9055, 0.5605], ["Ca", 0.6237, 0.5635, 0.5023], ["O", 0.732, 0.4908, 0.3738], ["Ca", 0.726, 0.0869, 0.6478], ["Ca", 0.8323, 0.6876, 0.0073], ["O", 0.0285, 0.3547, 0.522], ["Ca", 0.3267, 0.8384, 0.8077], ["O", 0.0622, 0.2447, 0.1718], ["Ca", 0.1765, 0.4087, 0.1821], ["O", 0.5836, 0.9255, 0.2103], ["O", 0.3557, 0.0176, 0.7871], ["O", 0.251, 0.2625, 0.0152], ["O", 0.6766, 0.4153, 0.8377], ["Ca", 0.8607, 0.3944, 0.4525], ["O", 0.8017, 0.1943, 0.773], ["O", 0.7645, 0.965, 0.4962], ["Ca", 0.7568, 0.571, 0.7714], ["O", 0.028, 0.0695, 0.0007], ["O", 0.4843, 0.1981, 0.9289], ["O", 0.0877, 0.4428, 0.0335], ["O", 0.5031, 0.3866, 0.3636], ["Ca", 0.7521, 0.933, 0.0975], ["O", 0.6684, 0.6925, 0.6609], ["O", 0.8516, 0.2851, 0.2874], ["Ca", 0.5338, 0.0616, 0.8172], ["O", 0.334, 0.2872, 0.7393], ["O", 0.1434, 0.8482, 0.8461], ["Ca", 0.9699, 0.6725, 0.2371], ["O", 0.6868, 0.7261, 0.4121], ["Pr", 0.8047, 0.121, 0.3797], ["O", 0.0442, 0.3239, 0.7786], ["Ca", 0.5323, 0.7731, 0.3178], ["O", 0.9961, 0.0764, 0.4156], ["Ca", 0.0162, 0.9346, 0.2742], ["Ca", 0.5721, 0.2606, 0.5032], ["O", 0.9037, 0.6196, 0.8566]]}, "run_times": ["r²SCAN and HSE06 on the channel's crystal in our DFT code (4 atoms): 11 s on 16 vCPUs (Intel Xeon).", "melt and quench of the insulator on the channel with PET-MAD, 10 runs (292 atoms): 1,113 to 1,655 s each on 16 vCPUs (AMD EPYC).", "r²SCAN relaxation of the stack in our DFT code, 10 runs (382 atoms): 579 to 1,709 s each on 16 vCPUs (Intel Xeon).", "melt, quench and vibrations of the glass with PET-MAD, on its energy's gradient, 6 runs (115 atoms): 2,747 to 2,853 s each on 4 vCPUs (AMD EPYC).", "r²SCAN relaxation of the glass in our DFT code, 6 runs (115 atoms): 248 to 615 s each on 16 vCPUs (AMD EPYC, Intel Xeon).", "levels of the glass in our DFT code, once with HSE06 and twice with dielectric-dependent PBE0, 6 runs (115 atoms): 526 to 1,314 s each on 16 vCPUs (Intel Xeon)."]}